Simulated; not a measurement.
{"subject": "a clean grain boundary", "material": "Nb (bcc)", "boundary": "Σ59 (3 3 10)[1-10] symmetric tilt boundary", "method": "Plane-wave PAW DFT in our DFT code, at 0 K, without vibrations or spin–orbit coupling. The cell is a periodic bicrystal of 82 atoms, with two equivalent boundaries about 13 Å apart. r²SCAN relaxed its atoms (to 0.01 eV/Å, from a shaken start in place of the program's test for saddles) and its third vector, with the other two held at r²SCAN's bulk lattice. The boundary's energy is the bicrystal's excess over the perfect crystal, on the same k-points in the plane. The work of separation is the energy to part one boundary into two faces in the same repeat, so it has no plastic work and no larger reconstruction. The faces are as the cut leaves them, and may keep part of the boundary. r²SCAN relaxed the faces on a coarser mesh, and their energy is on the bicrystal's. The values in PBEsol and RPBE are single points on r²SCAN's structures, scaled evenly to each method's own bulk volume. The bicrystal's mesh has 60 k-points, a Gaussian smearing of 0.15 eV is extrapolated to none, and the smooth cutoff's middle is 450 eV in r²SCAN, 450 eV in PBEsol and 450 eV in RPBE. The search for lower electronic states was on for these energies.", "search": "Potentials only proposed the structures. 3,712 trials, many with annealing, varied the grains' slide and the boundary's number of atoms, in repeats of up to 2 coincidence cells. Most ran on the learned potential NEP89, and the learned potential PET-MAD ranked the best. The first two searches, which were independent, did not end on the same energy. r²SCAN relaxed 6 candidates, and this is the lowest that ended soundly, or the simplest within 0.003 J/m² plus 0.7% of it. The cut is the weakest that the potential found among 72 flat and wavy ones, with the two weakest compared in r²SCAN.", "lab_check": "This sort missed its lab check, of clean boundaries in metals. The median of three of our higher-energy boundaries stood for a polycrystal. The energies were measured hot, and ours are at 0 K. Works of separation are unchecked.", "our_tests": "These are of samples from all our crystals. Of 62 boundaries searched again, about three times as long and from other seeds, 4 fell by 3 to 5% in energy and no other by over 1%. In 30, grains 1.7 times as thick changed the energy by 1.3% on average (at most 6.5%), and the excess volume by 0.03 Å (10% of its mean). Relaxing 13 again, with no symmetry and the program's own tolerances and test for saddles, left 12 within 0.5%, while one grain of the other transformed. On six, VASP's r²SCAN was within 3% of our DFT code's in the work of separation, and in the energy within 4%, or 0.003 J/m² for a twin of 0.02.", "doubts": ["Some of these results are doubtful; see the notes after them."], "geometry": {"relation": "The upper grain is the lower one turned by 180° about the boundary's normal.", "disorientation_deg": 46.0, "lower_grain's_directions": {"x": "[1-10]", "y": "[55-3]"}, "r²SCAN_lattice_constants_A": [3.303, 3.303, 3.303], "in_series": ["symmetric tilt about [1-10], at 46.0° (the tilt angle, which is 0° on (001))"]}, "boundary_energy_J_m2": {"r²SCAN": 1.23, "PBEsol": 1.344, "RPBE": 1.209}, "work_of_separation_J_m2": {"r²SCAN": 3.88, "PBEsol": 4.06, "RPBE": 3.27}, "agreement": "The methods agree on the sign of the boundary's energy, and span 11% of r²SCAN's value. The methods agree on the sign of the work of separation, and span 20% of r²SCAN's value.", "r²SCAN_plain_faces": {"about": "r²SCAN relaxed the perfect crystal's slab, 14 Å thick or more and in its smallest repeat, at the flat cut on this plane that the potential found weakest. Where the grains' planes differ, it's the mean of their two slabs. The work to those faces is the work of that cleaving less the boundary's energy.", "work_of_cleaving_the_perfect_crystal_J_m2": 5.1, "work_of_separation_to_those_faces_J_m2": 3.87}, "r²SCAN_form": {"about": "A bond joins atoms within 3.99 Å. An atom is disturbed if its nearest shells, of twelve or more atoms, lie, as a root mean square, over a tenth of the shortest bond from their places in either grain. A hole's radius is the distance from its middle to the nearest nucleus. Counts are for one boundary.", "excess_volume_A3_per_A2": 0.11, "repeat_in_coincidence_cells": 1, "repeat's_area_A2": 59.3, "the_boundary's_plane_is": "no mirror or glide plane", "disturbed_atoms_per_nm2": 30.4, "net_bonds_missing_per_nm2": 1.7, "bonds_cut_in_separation_per_nm2": 60.7, "shortest_distances_A": {"bicrystal": {"Nb–Nb": 2.44}, "bulk": {"Nb–Nb": 2.86}}, "roomiest_hole's_radius_A": {"bicrystal": 2.07, "bulk": 1.85}}, "r²SCAN_sites": {"about": "The 12 most disturbed of the boundary's unlike sites, and then the bulk's.", "columns": ["element", "height_over_the_boundary_A", "in_each_repeat", "bonds", "shortest_bond_A", "mean_bond_A", "voronoi_volume_A3", "bader_charge_e"], "rows": [["Nb", 0.17, 1, 13, 2.48, 3.04, 17.6, -0.16], ["Nb", 0.27, 1, 13, 2.44, 3.06, 17.9, -0.2], ["Nb", -0.66, 1, 15, 2.64, 3.19, 19.6, 0.06], ["Nb", 1.12, 1, 13, 2.48, 3.04, 17.9, -0.14], ["Nb", -0.66, 1, 12, 2.54, 2.93, 16.7, -0.26], ["Nb", 0.75, 1, 14, 2.54, 3.1, 18.1, -0.06], ["Nb", -0.5, 1, 15, 2.48, 3.17, 18.8, 0.06], ["Nb", 1.66, 1, 15, 2.48, 3.17, 18.7, 0.02], ["Nb", -1.29, 1, 15, 2.44, 3.18, 19.3, 0.07], ["Nb", 1.06, 1, 14, 2.64, 3.14, 19.3, 0.05], ["Nb", -1.44, 1, 14, 2.52, 3.06, 18.0, 0.03], ["Nb", 1.91, 1, 14, 2.61, 3.07, 18.2, 0.04], ["Nb", "bulk", null, 14, 2.86, 3.05, 18.0, 0.0]]}, "r²SCAN_other_forms": [{"repeat_in_coincidence_cells": 1, "boundary_energy_J_m2": 1.23, "excess_volume_A3_per_A2": 0.11}, {"repeat_in_coincidence_cells": 1, "boundary_energy_J_m2": 1.274, "excess_volume_A3_per_A2": 0.2}], "r²SCAN_structure": {"about": "The relaxed bicrystal, in Cartesian Å. One boundary lies at z = 12.58, and the other at about 0.", "cell": [[4.672, 0.0, 0.0], [0.0, 12.687, 0.0], [0.0, 0.0, 25.165]], "atoms": ["Nb 2.48 3.77 0.17", "Nb 4.46 8.81 0.27", "Nb 1.33 0.87 0.75", "Nb 1.58 10.78 1.06", "Nb 3.56 6.21 1.12", "Nb 4.39 3.24 1.66", "Nb 1.69 8.11 1.91", "Nb 3.89 0.31 2.18", "Nb 1.57 5.38 2.65", "Nb 4.02 10.29 2.71", "Nb 1.77 2.58 3.17", "Nb 3.96 7.58 3.51", "Nb 1.66 12.46 3.65", "Nb 4.02 4.78 4.15", "Nb 1.66 9.70 4.27", "Nb 4.04 1.97 4.66", "Nb 1.66 6.91 5.02", "Nb 4.00 11.86 5.13", "Nb 1.70 4.10 5.64", "Nb 3.96 9.04 5.82", "Nb 1.68 1.35 6.15", "Nb 4.02 6.21 6.58", "Nb 1.63 11.22 6.62", "Nb 4.04 3.46 7.19", "Nb 1.63 8.35 7.37", "Nb 3.97 0.71 7.64", "Nb 3.93 10.55 8.11", "Nb 1.71 5.54 8.15", "Nb 1.69 2.81 8.72", "Nb 4.00 7.69 8.91", "Nb 1.52 0.08 9.08", "Nb 1.61 9.92 9.60", "Nb 4.12 4.94 9.70", "Nb 3.90 2.22 10.28", "Nb 1.72 7.15 10.48", "Nb 3.73 12.20 10.50", "Nb 4.07 9.40 11.14", "Nb 2.03 4.33 11.30", "Nb 1.17 1.35 11.92", "Nb 1.27 11.38 11.92", "Nb 3.90 6.66 12.08", "Nb 2.19 8.92 12.76", "Nb 0.21 3.87 12.85", "Nb 3.34 11.82 13.33", "Nb 3.09 1.91 13.64", "Nb 1.11 6.48 13.70", "Nb 0.28 9.45 14.24", "Nb 2.98 4.58 14.49", "Nb 0.78 12.38 14.76", "Nb 3.10 7.31 15.23", "Nb 0.66 2.40 15.29", "Nb 2.90 10.11 15.75", "Nb 0.71 5.11 16.09", "Nb 3.02 0.23 16.23", "Nb 0.65 7.91 16.73", "Nb 3.02 2.99 16.86", "Nb 0.63 10.71 17.24", "Nb 3.01 5.78 17.61", "Nb 0.67 0.82 17.71", "Nb 2.97 8.59 18.23", "Nb 0.71 3.65 18.40", "Nb 2.99 11.34 18.73", "Nb 0.65 6.48 19.16", "Nb 3.05 1.47 19.20", "Nb 0.64 9.23 19.78", "Nb 3.04 4.34 19.95", "Nb 0.70 11.98 20.22", "Nb 0.75 2.13 20.69", "Nb 2.96 7.15 20.73", "Nb 2.98 9.87 21.30", "Nb 0.67 4.99 21.49", "Nb 3.15 12.60 21.66", "Nb 3.06 2.77 22.18", "Nb 0.55 7.75 22.28", "Nb 0.78 10.47 22.86", "Nb 2.95 5.54 23.07", "Nb 0.94 0.49 23.08", "Nb 0.60 3.29 23.72", "Nb 2.64 8.35 23.88", "Nb 3.50 11.34 24.51", "Nb 3.40 1.31 24.50", "Nb 0.77 6.03 24.67"]}, "notes_on_the_results": {"doubts": ["The grains are distorted even in their middles (an atom's neighbours lie up to 0.13 Å from their places), so the two boundaries interact. ", "Its other forms may differ from it only in their grains' thickness."]}, "run_times": ["search for the boundary's low forms, on the learned potential NEP89 (in LAMMPS) and the learned potential PET-MAD, 4 runs: 324 to 900 s each on 16 vCPUs (AMD EPYC, Intel Xeon).", "r²SCAN relaxation of the bulk, in our DFT code (1 atoms): 16 s on 16 vCPUs (AMD EPYC).", "r²SCAN relaxation of one form of the boundary, with single points of it and of the perfect crystal, in our DFT code, 4 runs (82 to 88 atoms): 521 to 1,374 s each on 16 vCPUs (AMD EPYC, Intel Xeon).", "r²SCAN relaxation of one form of the boundary, with single points of it and of the perfect crystal, in our DFT code, 2 runs (168 to 172 atoms): 1,003 to 1,168 s each on 32 vCPUs (AMD EPYC, AMD EPYC 9755).", "r²SCAN single points of the bicrystal and the perfect crystal, in our DFT code, 3 runs (82 to 88 atoms): 36 to 63 s each on one H100.", "search for the weakest cut, on the learned potential PET-MAD (82 atoms): 90 s on 16 vCPUs (AMD EPYC).", "r²SCAN relaxation and single point of the cleaved cell, in our DFT code, 3 runs (47 to 82 atoms): 54 to 139 s each on one H100.", "PBEsol relaxation of the bulk, in our DFT code (1 atoms): 12 s on 16 vCPUs (AMD EPYC).", "PBEsol single points of the bicrystal and the perfect crystal, in our DFT code (82 atoms): 24 s on one H100.", "PBEsol single point of the cleaved cell, in our DFT code (82 atoms): 23 s on one H100.", "RPBE relaxation of the bulk, in our DFT code (1 atoms): 12 s on 16 vCPUs (AMD EPYC).", "RPBE single points of the bicrystal and the perfect crystal, in our DFT code (82 atoms): 28 s on one H100.", "RPBE single point of the cleaved cell, in our DFT code (82 atoms): 23 s on one H100.", "search for the perfect crystal's weakest flat cut, on the learned potential PET-MAD (47 atoms): 21 s on 8 vCPUs (AMD EPYC)."]}